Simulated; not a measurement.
{"formula": "YP3O9", "space_group": "P2_1/m", "property": "point defect", "of": {"defect": "O vacancy", "site": ["O", "4f", 0.1492, 0.0864, 0.32]}, "method": {"name": "r²SCAN supercell at one k-point, searched from several starting structures in PBEsol, corrected for its size, and set against HSE06's band edges", "program": "VASP 6.6.1, with our DFT code for the band edges and the permittivity, and pydefect 0.10.1 for the correction", "known_error": "Seven anion vacancies' levels were 0.6 eV from measured ones on average; formation energies were 0.5 eV off for Schottky and Frenkel pairs, nearly all in halides, and a like calculation of neutral oxygen vacancies was 0.8 eV off."}, "notes": ["Only the nearest neighbours are listed, so longer bonds may be left out.", "The remaining notes are on the crystal's structure and ground state.", "The gap in r²SCAN is typically 20 to 30% too narrow, by our tests."], "caution": "Some of these results are doubtful; see the notes after them.", "structure": {"cell": {"a": 7.008, "b": 9.714, "c": 11.047, "beta": 91.86}, "sites": [["Y", "2e", 0.1731, 0.25, 0.4633], ["Y", "2e", 0.3117, 0.25, 0.9815], ["P", "2e", 0.6851, 0.25, 0.3727], ["P", "2e", 0.8224, 0.25, 0.8949], ["P", "4f", 0.2663, 0.0102, 0.2326], ["P", "4f", 0.3271, 0.0339, 0.716], ["O", "2e", 0.4904, 0.25, 0.4228], ["O", "2e", 0.626, 0.25, 0.9424], ["O", "2e", 0.8524, 0.25, 0.4595], ["O", "2e", 0.989, 0.25, 0.9816], ["O", "4f", 0.1492, 0.0864, 0.32], ["O", "4f", 0.151, 0.6251, 0.1974], ["O", "4f", 0.2292, 0.0911, 0.6057], ["O", "4f", 0.2804, 0.0902, 0.8363], ["O", "4f", 0.2959, 0.6279, 0.723], ["O", "4f", 0.3279, 0.0839, 0.122], ["O", "4f", 0.449, 0.5503, 0.3052]], "relaxed_in": "r²SCAN", "starting_structure": "a measured one from the Crystallography Open Database"}, "values": {"stable_charges": null, "transition_levels": null, "formation_energy_with_fermi_level_at_valence_band_top_eV": null, "formation_energy_with_fermi_level_in_mid_gap_eV": null}, "ground_state": {"method": "r²SCAN", "program": "our DFT code", "energy_above_hull_meV_per_atom": 0, "magnetic_order": "none"}, "notes_on_the_results": {"notes": ["Charges from +2 to −2 were calculated, in a supercell of 104 atoms whose images lie 12.0 Å apart. There, at one mean-value k-point, away from Γ, VASP relaxed 13 defect structures with PBEsol, and then, with r²SCAN, the best at each charge that the defect held. A relaxation stops, often at its first step in the second functional, once it is predicted to gain under 4 meV more in the first or 8 meV in the second, and that gain is counted. One that runs out of steps may have up to 50 meV left. The size correction (after Kumagai and Oba) uses a static permittivity of 5.0 to 6.0 by axis. Of three sites it is on the one that is lowest at a charge of +2, by 0.33 and 1.82 eV in PBEsol. Its other charges were started only there, and on another site its levels may differ. Of the eleven sites that O has, only three were calculated.", "The band edges are HSE06's, by our DFT code, 7.8 eV apart. Aligned by the mean electrostatic potential, HSE06's valence-band top lies 0.85 eV below r²SCAN's, and its conduction-band bottom 0.33 eV above r²SCAN's, whose gap is 6.61 eV with the supercell's settings. Unless it is said below, a deep level stays put while those edges move, so its depth changes by that edge's shift.", "The defect's levels aren't settled, since at a charge of +1 a run didn't finish or didn't settle.", "The study goes on without counting those runs of the defect, so none of the numbers below is settled. As the Fermi level rises through the gap, the defect's charge goes from +2 to 0, then −2. (+2/0) lies 2.41 eV above the valence-band top and 5.38 eV below the conduction-band bottom. It takes more than one electron at once (negative U), and there the charge +1 lies 0.28 eV higher. (0/−2) lies 6.43 eV above the valence-band top and 1.36 eV below the conduction-band bottom. It takes more than one electron at once, but there the charge −1 lies 0.05 eV higher, so near that a negative U isn't shown.", "At a charge of +2, one P atom nearby moves 1.0 Å away from the site, and then has 4 O at 1.45 to 1.65 Å. At a charge of 0, its nearest P (at first 1.49 Å away) moves about 0.25 Å inwards. At a charge of −2, one O atom nearby moves 1.7 Å away from the site, and then has 1 P at 1.51 Å and 1 Y at 2.28 Å, while one other O atom moves 1.5 Å away from the site.", "Formation energy, not settled: 1.31 eV with the Fermi level in mid-gap (−3.52 eV at the valence-band top and −1.42 eV at the conduction-band bottom), under the conditions of growth that favour the defect most, with a chemical potential, counted from the element at 0 K, of −3.15 eV for O, in equilibrium with elemental P and solid YPO₄ from the Materials Project. Under the conditions that favour it least, it costs 2.05 eV more. Where the energy is below zero, the defect would form until it had moved the Fermi level.", "At a charge of +2 the defect can capture an electron from the conduction-band bottom, which frees 5.10 eV. Its luminescence isn't settled, since its levels aren't, so these numbers are only for information. The atoms then move, by 6.6 amu^½ Å in mass-weighted distance, and give 3.84 eV to phonons, so the emission peaks at 1.26 eV. Of that relaxation, 0.31 eV is the correction for the cell's size, mostly for the ions' polarisation beyond it. The motion and its forces are only those within the cell. By the forces that set off that motion, the phonons' mean energy is 24 meV, and so the Huang–Rhys factor is 157. That makes the band 0.72 eV wide at half its height in the cold, and 1.09 eV at 300 K. The two states' parabolas cross 0.10 eV up, which is the classical barrier to capture without light. Any error in HSE06's gap passes into these energies. This capture is at the level (+2/+1), 2.69 eV above the valence-band top and 5.10 eV below the conduction-band bottom. That isn't among the levels above, since the state at a charge of +1 misses being stable by 0.28 eV where it comes nearest. In that state, with one unpaired electron and 68% of the atoms' spin on one P and one O, its nearest P (at first 1.49 Å away) moves about 0.1 Å outwards.", "At a charge of +1 at least one starting structure didn't settle, or rearranged the whole cell, and is left out."]}, "run_times": {"this_property": ["Our DFT code, r²SCAN single point (52 atoms, 12 k-points): 9 s on 16 vCPUs (AMD EPYC).", "Our DFT code, HSE06 single point with band energies (52 atoms, 12 k-points, bands at 1 k-point): 3.1 min on 32 vCPUs (AMD EPYC).", "Our DFT code, r²SCAN single point with band energies (52 atoms, 36 k-points, bands at 4 k-points): 17 s on 16 vCPUs (AMD EPYC).", "Our DFT code, r²SCAN DFPT Γ-point phonons, permittivity and Born charges with their ground state (52 atoms, 12 k-points, further k-points of its own for the field's response): 3.5 min on 16 vCPUs (AMD EPYC).", "pydefect, finite-size charge corrections, 15 runs: 2 to 3 s each on 4 vCPUs, summing to 36 s.", "Its runs, timed or not, include those on the perfect crystal, and any on an element, but not those behind its hull of competing phases."]}}